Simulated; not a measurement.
{"material": "amorphous Sb₃₄In₁₄S₅₂", "family": "infrared chalcogenide glasses", "design": {"base": "S", "second": "In", "second_percent": 14, "third": "Sb", "third_percent": 34, "fourth": null, "fourth_percent": 0}, "nominal_atomic_percent": {"In": 14.0, "S": 52.0, "Sb": 34.0}, "method": "One cell of this glass, which learned potentials quenched from the melt and DFT then relaxed. One cell's values scatter about the glass's. The melts were cooled under a load, which was chosen to bring six trial glasses near their measured densities. So fast a quench leaves more disorder than a real glass has, and the composition may really crystallise or unmix. VASP then calculated the cells in r²SCAN+rVV10 at one k-point, without spin. A cell counts as relaxed if no force is over 0.15 eV/Å. A learned potential proposes how the ions follow a strain or a field, and directions in which it slides are pinned. That can leave one cell's modulus a fifth too high. The moduli are Voigt's averages, an upper bound. Neighbours are counted within 0.4 Å of the sum of their covalent radii but not across four-membered rings, and their means are over the atoms. The mean bond length averages each kind of bond's median. The formation energy is from the elements' crystals and molecules, whose runs had their own cutoff and k-meshes, with no correction. The electrons' responses are plain r²SCAN's. The spectrum is of independent electrons on a finer mesh, with the empty bands raised by HSE06's shift. Tauc's line is fitted where α is 100,000 to 400,000 per cm. The index is at 1550 nm, from that spectrum alone. The index leaves out the defects' absorption, below the Tauc gap or under 0.25 eV in r²SCAN. A nearly gapless cell's index can be a fifth from the others'.", "check_against_measurements": {"summary": "Against measurements on chalcogenide films and glasses, this method's mean error, and its root-mean-square error in a change, were: density 3% low and 4% (32 cases, and 1 with no value); Young's modulus 14% low and 20% (32 cases); index 7% high and 11% (18 cases); dielectric constant κ 4% high and 24% (8 cases, and 2 with no value); Tauc gap 22% low and 29% (27 cases). Over amorphous materials of all sorts, they were 1% high and 2% for 50 bond lengths, and 1% high and 13% for 53 coordination numbers. Between like materials the Tauc gap did no better than predicting no change. There were too few cases to judge dielectric constant κ. No formation energy or thermal conductivity was compared.", "properties": {"density": {"bar": "met", "least_change_taken_as_resolved": "10%"}, "Young's modulus": {"bar": "missed, with an error in a change of 20%, against a bar of 13% and 44% for predicting no change", "least_change_taken_as_resolved": "22%"}, "refractive index": {"bar": "missed, with an error in a change of 11%, against a bar of 3.5% and 22% for predicting no change", "least_change_taken_as_resolved": "13%"}, "mean bond length": {"bar": "missed, with an error in a change of 2.7% among films, against a bar of 2% and 22% for predicting no change", "least_change_taken_as_resolved": "4%"}, "mean coordination number": {"bar": "missed, with an error in a change of 13% (15% among films), against a bar of 10% and 69% for predicting no change", "least_change_taken_as_resolved": "17%"}}, "failed": {"Tauc gap, between like materials": "an error in a change of 29%, against a bar of 9% and 24% for predicting no change"}}, "atoms_in_the_cell": {"In": 14, "S": 52, "Sb": 34}, "density_g_per_cm3": 4.575, "youngs_modulus_gpa": 28.852, "mean_coordination": 3.06, "mean_bond_length_angstrom": 2.595, "formation_energy_ev_per_atom": -0.299, "bulk_modulus_gpa": 21.632, "shear_modulus_gpa": 11.29, "failures": [], "structure_from_the_learned_potential": {"cubic_cell_side_angstrom": 13.748, "positions_angstrom": {"In": [[12.31, 11.525, 2.818], [11.101, 13.71, 13.155], [12.195, 9.585, 13.167], [7.816, 8.129, 6.115], [5.92, 9.342, 2.584], [6.971, 4.336, 4.656], [10.283, 10.842, 5.765], [10.524, 8.28, 3.117], [2.152, 9.693, 2.749], [7.449, 0.976, 6.131], [8.714, 10.553, 13.416], [0.125, 4.911, 4.713], [6.291, 11.42, 8.05], [10.229, 4.44, 6.474]], "S": [[7.319, 10.151, 10.229], [3.258, 10.306, 4.888], [0.154, 7.838, 12.711], [7.056, 0.465, 3.72], [11.379, 1.605, 11.196], [12.472, 3.253, 6.114], [5.621, 5.777, 13.551], [2.294, 10.438, 12.247], [12.182, 11.724, 7.357], [11.081, 6.01, 4.416], [12.74, 0.021, 1.416], [7.614, 2.683, 11.886], [7.931, 5.692, 2.642], [9.074, 2.74, 4.958], [0.157, 10.159, 1.377], [1.256, 5.737, 10.133], [2.96, 8.931, 9.12], [6.948, 8.843, 13.626], [3.865, 5.363, 7.879], [9.524, 9.284, 7.635], [2.366, 3.738, 4.816], [0.557, 12.209, 4.25], [5.78, 9.186, 7.05], [2.168, 5.325, 0.515], [8.794, 12.891, 12.53], [5.18, 13.113, 6.483], [12.168, 9.545, 4.492], [7.884, 5.731, 6.525], [0.352, 6.275, 6.854], [13.324, 3.814, 2.478], [5.247, 3.56, 3.021], [5.37, 7.154, 4.437], [5.807, 2.845, 6.508], [9.189, 2.52, 8.577], [4.502, 12.056, 9.848], [7.359, 11.665, 1.645], [9.765, 1.534, 1.225], [10.114, 8.984, 11.772], [3.6, 8.443, 1.159], [0.142, 0.808, 8.539], [12.417, 11.79, 11.858], [4.428, 2.707, 13.584], [10.62, 10.242, 1.258], [8.536, 12.709, 7.234], [12.713, 4.462, 12.957], [3.1, 11.953, 1.542], [1.662, 7.243, 3.829], [10.696, 6.799, 1.077], [8.566, 9.451, 4.16], [2.52, 0.261, 12.084], [10.32, 12.719, 3.856], [10.784, 5.841, 8.492]], "Sb": [[4.087, 2.095, 9.696], [2.095, 13.668, 7.227], [5.343, 10.619, 11.797], [10.201, 4.784, 2.432], [4.2, 8.024, 11.066], [11.296, 1.184, 3.189], [12.829, 6.546, 10.896], [11.805, 7.647, 7.159], [3.708, 0.27, 2.809], [2.542, 3.342, 7.239], [10.042, 0.193, 9.193], [13.178, 9.001, 9.297], [5.574, 12.242, 4.168], [6.615, 3.866, 1.033], [13.724, 4.241, 8.277], [6.425, 0.785, 10.74], [0.753, 11.055, 6.429], [9.682, 3.416, 10.846], [10.88, 10.568, 9.982], [7.593, 0.192, 1.032], [1.838, 3.021, 1.412], [7.694, 6.751, 12.572], [1.332, 0.91, 4.515], [0.744, 2.515, 12.507], [3.07, 4.058, 11.616], [5.822, 4.115, 8.673], [1.285, 12.277, 13.559], [2.11, 11.094, 9.866], [13.472, 6.065, 0.921], [4.792, 0.307, 13.131], [3.614, 6.366, 2.498], [3.634, 8.038, 5.888], [12.002, 0.472, 7.023], [6.817, 7.645, 9.872]]}}, "structure_relaxed_by_dft": {"cubic_cell_side_angstrom": 13.909, "positions_angstrom": {"In": [[12.456, 11.717, 2.703], [11.039, 13.904, 13.207], [12.197, 9.647, 13.312], [8.184, 8.252, 6.272], [5.936, 9.353, 2.704], [7.0, 4.503, 4.704], [10.56, 11.11, 5.813], [10.669, 8.502, 3.138], [2.138, 9.777, 2.876], [7.917, 1.229, 6.149], [8.675, 10.72, 13.589], [0.131, 5.15, 4.76], [5.464, 11.067, 8.487], [10.332, 4.611, 6.558]], "S": [[7.149, 10.234, 10.25], [3.354, 10.267, 5.033], [0.035, 7.879, 12.837], [7.01, 0.502, 3.904], [11.493, 1.754, 11.459], [12.607, 3.43, 6.17], [5.674, 5.882, 13.682], [2.32, 10.413, 12.642], [12.449, 12.085, 7.362], [11.266, 6.175, 4.476], [12.757, 0.044, 1.229], [7.606, 2.629, 11.875], [8.063, 5.885, 2.69], [9.242, 2.996, 4.854], [0.125, 10.172, 1.341], [1.218, 5.705, 10.368], [3.203, 9.378, 8.966], [7.053, 8.906, 0.056], [4.029, 5.384, 8.047], [9.784, 9.561, 7.702], [2.391, 4.011, 4.907], [0.653, 12.299, 4.014], [5.898, 9.045, 6.992], [2.145, 5.338, 0.453], [8.722, 13.061, 12.728], [5.406, 12.983, 6.81], [12.36, 9.783, 4.452], [7.982, 5.821, 6.643], [0.382, 6.405, 7.034], [13.519, 3.853, 2.515], [5.43, 3.64, 2.938], [5.34, 7.016, 4.404], [5.923, 2.774, 6.488], [9.413, 2.615, 8.527], [4.294, 12.393, 10.286], [7.362, 11.771, 1.77], [9.755, 1.6, 1.246], [10.101, 9.228, 11.844], [3.633, 8.354, 1.394], [0.362, 0.951, 8.259], [12.499, 11.91, 12.063], [4.603, 2.728, 13.787], [10.672, 10.435, 1.238], [8.961, 13.152, 7.226], [12.816, 4.554, 13.229], [3.303, 11.873, 1.624], [1.453, 7.346, 3.872], [10.864, 6.981, 1.135], [8.713, 9.613, 4.261], [2.517, 0.257, 12.419], [10.452, 12.908, 3.802], [10.979, 6.103, 8.506]], "Sb": [[4.115, 1.999, 9.792], [2.284, 13.678, 7.168], [4.773, 10.806, 12.159], [10.35, 4.967, 2.482], [3.975, 8.208, 11.063], [11.395, 1.177, 3.042], [12.921, 6.236, 11.284], [12.073, 7.852, 7.212], [4.044, 13.834, 2.967], [2.596, 3.469, 7.259], [10.653, 0.416, 8.65], [13.192, 8.982, 9.653], [5.889, 12.174, 4.516], [6.861, 4.116, 1.041], [0.045, 4.37, 8.442], [6.367, 0.581, 10.808], [0.828, 11.169, 6.645], [9.706, 3.359, 10.956], [11.043, 10.849, 10.168], [7.583, 0.175, 1.291], [1.795, 3.083, 1.472], [7.693, 6.933, 12.692], [1.55, 0.62, 4.389], [1.073, 2.37, 12.625], [3.422, 3.934, 11.855], [5.928, 3.961, 8.697], [1.353, 12.204, 0.055], [1.355, 10.985, 9.571], [13.677, 6.162, 0.97], [4.871, 0.329, 13.298], [3.424, 6.282, 2.722], [3.791, 8.011, 6.04], [12.568, 0.777, 6.51], [6.665, 7.819, 10.047]]}}, "run_times": ["melt and quench on a learned NEP in LAMMPS, and an anneal on PET-MAD-S 1.6, 6 runs (100 atoms): 1,107 to 1,873 s each on 4 vCPUs (AMD EPYC).", "r²SCAN+rVV10 relaxation in VASP, 6 runs (100 atoms): 739 to 1,896 s each on 16 vCPUs (AMD EPYC).", "r²SCAN response to a field in VASP, 4 runs (100 atoms): 1,490 to 3,519 s each on 16 vCPUs (AMD EPYC, Intel Xeon).", "r²SCAN+rVV10 force constants in VASP, 4 runs (100 atoms): 483 to 1,017 s each on 16 vCPUs (AMD EPYC).", "r²SCAN+rVV10 elastic constants in VASP, 6 runs (100 atoms): 685 to 1,994 s each on 16 vCPUs (AMD EPYC).", "HSE06 levels in VASP, 4 runs (100 atoms): 157 to 176 s each on 16 vCPUs (AMD EPYC).", "r²SCAN optical spectrum in VASP, 4 runs (100 atoms): 384 to 606 s each on 16 vCPUs (AMD EPYC)."]}